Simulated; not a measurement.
{"material": "amorphous Si₅₁B₃₁Al₁₈ oxide", "nominal_atomic_percent": {"Al": 6.53, "B": 11.25, "O": 63.7, "Si": 18.51}, "how_its_cells_were_made": "The learned potential PET-MAD-S 1.6 cooled 6 melts of about 101 atoms (starting temperature 4300 to 4500 K) at 120 K/ps, with its pressure corrected to DFT's, to 45% of their starting temperature, and then to 300 K in a few ps. VASP, in r²SCAN+rVV10 without spin, then relaxed each glass's atoms and volume at 0 K. Springs kept the hot anions from pairing. So fast a quench leaves more disorder than a real glass has, and the composition may really crystallise or unmix.", "cell": "Number 4 of 6. One cell's values scatter about the glass's.", "atoms_in_the_cell": {"Al": 6, "B": 12, "O": 65, "Si": 19}, "structure": {"method": "A learned potential's quench, last relaxed in r²SCAN+rVV10 by our DFT code.", "cubic_cell_side_angstrom": 11.514, "positions_angstrom": {"Al": [[5.93, 2.29, 5.29], [3.23, 5.84, 0.22], [6.19, 11.19, 7.1], [11.07, 3.47, 1.67], [0.46, 1.32, 0.45], [2.26, 10.13, 1.47]], "B": [[9.99, 8.04, 1.26], [6.1, 7.02, 0.98], [4.61, 4.75, 6.48], [9.1, 2.75, 8.45], [1.87, 3.77, 4.53], [8.51, 3.33, 6.14], [4.25, 7.19, 2.51], [8.26, 0.99, 5.97], [9.54, 1.14, 2.27], [6.91, 1.42, 2.64], [7.69, 0.89, 9.08], [8.14, 6.61, 2.31]], "O": [[10.16, 10.18, 5.43], [3.98, 7.63, 8.13], [7.71, 11.35, 6.22], [3.91, 5.93, 10.17], [1.34, 3.01, 5.52], [8.64, 5.52, 2.93], [0.66, 1.48, 7.58], [5.11, 3.61, 5.94], [10.24, 2.5, 9.12], [1.98, 9.59, 3.08], [4.5, 4.95, 7.83], [0.44, 0.56, 5.05], [1.57, 6.28, 0.38], [2.75, 0.85, 6.08], [3.81, 10.84, 1.34], [10.1, 10.03, 8.17], [4.67, 6.97, 1.14], [6.75, 7.39, 11.38], [2.52, 3.24, 3.44], [1.47, 9.1, 0.28], [7.9, 2.24, 8.82], [10.47, 5.96, 4.79], [10.93, 4.67, 0.51], [3.33, 4.37, 1.07], [9.53, 1.22, 5.55], [8.51, 9.19, 10.34], [6.77, 6.62, 2.09], [6.55, 0.31, 8.65], [0.79, 11.25, 1.1], [10.4, 1.78, 1.31], [8.23, 1.43, 2.21], [11.47, 5.98, 9.79], [9.18, 3.52, 7.29], [8.34, 8.73, 6.88], [8.65, 4.0, 5.0], [10.62, 3.8, 3.28], [3.67, 1.89, 1.44], [8.8, 6.18, 6.7], [7.55, 2.23, 6.13], [5.29, 9.75, 7.07], [8.72, 0.2, 9.67], [2.54, 7.69, 4.88], [6.51, 2.16, 3.69], [4.32, 8.42, 3.05], [3.67, 10.08, 5.07], [5.25, 0.7, 5.88], [10.57, 7.23, 0.34], [6.09, 8.74, 9.28], [4.17, 5.76, 5.65], [10.1, 0.28, 3.19], [10.81, 10.41, 10.59], [3.67, 6.14, 3.11], [11.28, 5.42, 7.24], [1.04, 3.73, 8.88], [10.79, 7.94, 6.59], [0.75, 1.51, 10.3], [6.29, 7.25, 7.09], [8.88, 7.69, 1.97], [8.03, 7.04, 9.03], [10.48, 9.3, 1.42], [3.98, 0.7, 3.65], [1.8, 5.13, 4.69], [2.09, 5.99, 8.19], [6.02, 0.67, 1.91], [1.18, 2.71, 1.34]], "Si": [[2.74, 3.14, 1.83], [3.08, 8.98, 4.04], [1.28, 1.49, 6.08], [0.7, 5.28, 8.54], [0.07, 9.88, 0.38], [9.63, 4.83, 4.0], [0.33, 2.29, 8.97], [10.45, 0.11, 4.77], [5.36, 8.38, 7.86], [3.86, 0.15, 5.15], [0.06, 6.02, 11.42], [4.4, 0.6, 2.07], [7.34, 8.1, 10.05], [7.86, 7.26, 7.42], [10.38, 6.38, 6.35], [9.86, 9.27, 6.75], [9.49, 10.3, 9.66], [3.64, 6.11, 8.61], [3.03, 6.17, 4.63]]}}, "density": {"method": "The volume that VASP's r²SCAN+rVV10 gave after the learned potential's quench.", "known_error": "It was 4% from the measured density (root mean square) in 45 oxide glasses and dense films.", "g_per_cm3": 2.03}, "thermal_conductivity": {"method": "Calculated by the harmonic theory of Allen and Feldman, in r²SCAN+rVV10 without spin, by our plane-wave PAW DFT code. That relaxed the cell's atoms again at its volume, to 0.003 eV/Å, and found its force constants by perturbation theory, at 500 eV and Γ. They were interpolated to 4×4×4 wavevectors, with the long-ranged forces of the Born charges. A mode's diffusivity sums its couplings to the others by the heat flux, and we gave that sum's delta function a Gaussian's standard deviation of 1.6 meV, which is four spacings of the lower half of the modes. The modes have Bose–Einstein statistics, and the structure is frozen at every temperature. Anharmonicity, the long free paths of sound waves, any electrons' heat and a film's interfaces are left out.", "known_error": "It usually reads low, and it failed its check on films. For about 55 bulk oxide glasses at room temperature, it gave a median 0.8 of the measured value, and 0.65 to 1.1 for eight in ten. About a quarter of those were measured as diffusivities, which we multiplied by our own heat capacities. For 19 oxide and nitride films the median was 0.8 too, but that range was 0.5 to 1.6, and it predicted the changes between one laboratory's films no better than assuming none. In–Zn and In–Ga–Zn oxides read 0.45 to 0.75, and no oxide of Hf or Zr could be checked. Other temperatures are nearly unchecked, and the cold values can be much lower still, as Si₃N₄'s was at 100 K.", "at_300_k_w_per_m_k": 0.717, "along_x_y_and_z_at_300_k_w_per_m_k": [0.675, 0.778, 0.697], "by_temperature_w_per_m_k": {"100 K": 0.371, "150 K": 0.501, "200 K": 0.594, "250 K": 0.664, "300 K": 0.717, "400 K": 0.792, "500 K": 0.839, "600 K": 0.871}}, "dielectric_response": {"method": "Perturbation theory in r²SCAN+rVV10 by our DFT code, on a shifted 2×2×2 mesh, with the ions' part from the harmonic modes at Γ. One soft mode can dominate that part in a cell.", "known_error": "These weren't themselves checked against measurements. In 356 oxide cells both constants were a median 2% above those of a method in VASP, whose static constant erred by about 25% against measured oxides. That one was 1.6 to 1.8 times too high for five of nine films with much La or Zr, and only 0.4 to 0.6 of the four highest measured constants, those of Nb₂O₅, SrTa₂O₆, LaLuO₃ and a bismuth borate.", "electronic_dielectric_constant": 2.1, "static_dielectric_constant": 3.71, "mean_born_charges_e": {"Al": 2.63, "B": 2.21, "O": -1.58, "Si": 3.17}}, "run_times": ["r²SCAN+rVV10 relaxation, perturbation theory with a field and Allen–Feldman sums in our DFT code (102 atoms): 432 s on 16 vCPUs (AMD EPYC)."]}